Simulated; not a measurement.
{"formula": "C2H6O6S2Zn", "space_group": "Cc", "property": "band gap under pressure", "method": {"name": "r²SCAN+rVV10, from cells of slightly less and more volume with the shape and atoms relaxed, at 0 K", "program": "dft", "known_error": "In our tests of r²SCAN on nine mostly stiff crystals without moments, the gap's dE/d ln V was on average 1.0 eV from the measured one and its dE/dP 7 meV per GPa, though a soft crystal's error per GPa can be many times that."}, "notes": ["The remaining notes are on the crystal's structure and ground state.", "The gap in r²SCAN+rVV10 is typically 20 to 30% too narrow, by our tests."], "caution": "Some of these results are doubtful; see the notes after them.", "values": {"gap_slope_with_pressure_meV_per_GPa": 15.8, "gap_slope_with_log_volume_eV": -0.28, "least_direct_gap_slope_with_log_volume_eV": -0.31, "hydrostatic_bulk_modulus_GPa": 18.0}, "structure": {"cell": {"a": 8.193, "b": 10.622, "c": 8.871, "beta": 117.08}, "sites": [["Zn", "4a", -0.0057, 0.1436, -0.003], ["H", "4a", 0.0808, 0.1627, 0.5879], ["H", "4a", 0.0684, 0.4407, 0.846], ["H", "4a", 0.0736, 0.4454, 0.6467], ["H", "4a", 0.2385, 0.2371, 0.7817], ["H", "4a", 0.3801, 0.4506, 0.7863], ["H", "4a", 0.3568, 0.3073, 0.1706], ["C", "4a", 0.1228, 0.1726, 0.7228], ["C", "4a", 0.1345, 0.4825, 0.7755], ["O", "4a", 0.0342, 0.0631, 0.2198], ["O", "4a", 0.1202, 0.3088, 0.1116], ["O", "4a", 0.2062, 0.0441, 0.994], ["O", "4a", 0.2355, 0.3017, 0.4255], ["O", "4a", 0.3242, 0.4644, 0.8637], ["O", "4a", 0.4813, 0.2877, 0.2593], ["S", "4a", 0.0795, 0.3477, 0.2595], ["S", "4a", 0.2058, 0.0179, 0.8247]], "relaxed_in": "r²SCAN+rVV10", "starting_structure": "a measured one from the Crystallography Open Database"}, "ground_state": {"method": "r²SCAN+rVV10", "program": "dft", "energy_above_hull_meV_per_atom": 247, "band_gap_eV": 4.28, "magnetic_order": "none"}, "notes_on_the_results": {"notes": ["With 2% less and more volume (steps of 0.02 in ln V), and the shape and atoms relaxed, the pressure changes by +0.39 and −0.33 GPa, which is a bulk modulus of 18.0 GPa. Each 1% of volume changes a by 0.34%, b by 0.22% and c by 0.38%, and the angles too.", "The r²SCAN+rVV10 gap changes by +7 meV when squeezed and by −5 meV when stretched, so dE/d ln V is −0.28 eV and dE/dP is 15.8 meV per GPa.", "The least direct gap changes by +7 meV when squeezed and by −6 meV when stretched, so its dE/d ln V is −0.31 eV and its dE/dP is 17.4 meV per GPa.", "A slope of under 1 eV in the volume is within the method's error, so even its sign is unsure."]}, "run_times": {"this_property": ["r²SCAN+rVV10 relaxation in a fixed cell, 9 runs (34 atoms, 128 k-points): from 21 s (4 steps) to 3.2 min (8 steps) on 16 vCPUs, summing to 11 min.", "r²SCAN+rVV10 single point with band energies, 3 runs (34 atoms, 30 k-points, bands at 56 k-points): 12 to 46 s each on 16 vCPUs, summing to 86 s.", "Together these used 3.4 vCPU-hours."]}}